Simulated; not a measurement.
{"material": "amorphous Ta₀.₆La₀.₄O₂.₁ on Si₃Ge", "family": "amorphous insulators on silicon, germanium and other cubic channels", "design": {"channel": "Si3Ge", "host": "Ta", "guest": "La", "share": 0.4, "nitrogen": 0}, "what": "one cell of amorphous Ta₀.₆La₀.₄O₂.₁", "formula": "La12Ta18O63", "method": "Quenched from the melt with the learned potential PET-MAD, which also gave the vibrations, and relaxed with its cell in r²SCAN (our DFT code). The gap with vibrations is from one snapshot, so its difference from the gap at rest is noisy. A gap is at Γ. It passes over one filled level for every 20 anions, and up to as many empty ones that are spread over fewer than ten atoms. The optical permittivity is from r²SCAN in VASP.", "check_against_measurements": {"summary": "This method failed its check, against internal photoemission from one group on 12 channels and photoemission from seven groups on silicon. Between channels, a change in the insulator's conduction edge over the channel's valence edge was 0.68 eV off (root mean square), where 0.5 was allowed and predicting no change gives 0.70. A change of insulator was 0.69 eV off for electrons, against 0.64, and 0.87 for holes, against 0.92. Without silica, both were about twice as far off as predicting no change. Against internal photoemission, the conduction edges of insulators other than silica lay 0.5 eV too low on silicon, on average, and 0.5 eV too high on germanium. Barriers for holes were 0.7 eV too high on average, and Al₂O₃'s and HfO₂'s on silicon 0.9 to 2.3 eV too high. Nine of the alloy channels weren't compared, SiGe among them. The channel's gap, which the barrier for electrons subtracts, is unchecked, as are the density, the permittivity and the bonds.", "properties": {}}, "caveats": ["By our own rule, a cell is partly crystallised if its cations' strongest Bragg peak is over half a perfect crystal's. Glassy ones have 0.15 to 0.4 of it, and some lie between.", "The hybrid's gaps of these glasses can miss those of real films by about 2 eV either way. Silica's is 9.9 eV against a measured 8.9 (Afanas'ev and Stesmans, 2000)."], "quench_ps": 13.8, "partly_crystallised": false, "density_g_cm3": 6.875, "optical_permittivity_zz": 3.942, "gap_ev": {"r2scan": 4.261, "hse06": 5.322, "dielectric_dependent_pbe0": 6.125, "dielectric_dependent_pbe0_with_vibrations": 6.08}, "cations": {"La": {"anions_around": 7.333, "median_bond_angstrom": 2.507}, "Ta": {"anions_around": 5.5, "median_bond_angstrom": 1.962}}, "largest_force_left_ev_angstrom": 0.06, "structure_from_learned_potential": {"lattice_angstrom": [[11.323, 0.0, 0.0], [0.0, 11.323, 0.0], [0.0, 0.0, 11.323]], "sites_fractional": [["Ta", 0.3075, 0.2158, 0.14], ["La", 0.1397, 0.9143, 0.6418], ["O", 0.6345, 0.3934, 0.5531], ["La", 0.0303, 0.2789, 0.0345], ["O", 0.1386, 0.6539, 0.0684], ["O", 0.4305, 0.261, 0.5002], ["O", 0.5598, 0.0142, 0.6372], ["Ta", 0.9657, 0.1823, 0.4644], ["O", 0.5104, 0.4453, 0.7845], ["O", 0.9688, 0.2698, 0.8332], ["O", 0.7566, 0.4657, 0.8302], ["O", 0.6293, 0.8695, 0.1127], ["La", 0.1199, 0.3153, 0.6935], ["O", 0.1102, 0.7362, 0.7567], ["O", 0.3132, 0.008, 0.5126], ["O", 0.9246, 0.0855, 0.9722], ["O", 0.2869, 0.7085, 0.5932], ["O", 0.0294, 0.022, 0.4438], ["O", 0.9359, 0.9384, 0.734], ["O", 0.616, 0.2918, 0.9472], ["La", 0.7914, 0.3313, 0.6746], ["O", 0.6835, 0.1122, 0.1268], ["Ta", 0.6238, 0.0879, 0.7626], ["O", 0.1718, 0.2286, 0.4959], ["Ta", 0.486, 0.3747, 0.6249], ["O", 0.6062, 0.6348, 0.9446], ["Ta", 0.551, 0.1771, 0.05], ["O", 0.9471, 0.4781, 0.052], ["O", 0.0541, 0.51, 0.7395], ["O", 0.1862, 0.3694, 0.9145], ["La", 0.3091, 0.5479, 0.1453], ["Ta", 0.1889, 0.606, 0.6919], ["Ta", 0.7131, 0.7603, 0.4438], ["Ta", 0.8233, 0.5473, 0.1396], ["O", 0.869, 0.5132, 0.2918], ["O", 0.5758, 0.8234, 0.3862], ["Ta", 0.3109, 0.1581, 0.4531], ["O", 0.0014, 0.2559, 0.3202], ["O", 0.8326, 0.7792, 0.3216], ["Ta", 0.6223, 0.4632, 0.9198], ["Ta", 0.3109, 0.6096, 0.4359], ["Ta", 0.6004, 0.7101, 0.0931], ["O", 0.8365, 0.7093, 0.7652], ["O", 0.7877, 0.1364, 0.7531], ["O", 0.3042, 0.1299, 0.2909], ["La", 0.6096, 0.4579, 0.3512], ["O", 0.0126, 0.8463, 0.9781], ["O", 0.262, 0.8867, 0.0745], ["O", 0.1839, 0.139, 0.0618], ["O", 0.8241, 0.6971, 0.064], ["O", 0.6618, 0.6246, 0.2193], ["Ta", 0.1185, 0.8133, 0.0942], ["Ta", 0.7907, 0.8464, 0.7012], ["O", 0.7008, 0.4544, 0.0779], ["O", 0.2909, 0.5444, 0.803], ["O", 0.4229, 0.0662, 0.1011], ["O", 0.8017, 0.1574, 0.4633], ["O", 0.474, 0.2789, 0.1618], ["O", 0.2192, 0.3513, 0.1728], ["La", 0.9722, 0.6313, 0.8913], ["O", 0.5862, 0.2411, 0.7086], ["Ta", 0.9594, 0.8767, 0.3873], ["Ta", 0.9573, 0.0958, 0.8081], ["O", 0.5307, 0.0743, 0.9023], ["O", 0.3528, 0.7623, 0.3888], ["O", 0.4363, 0.4675, 0.9952], ["O", 0.3722, 0.2386, 0.9653], ["O", 0.9943, 0.1505, 0.6359], ["O", 0.4214, 0.5077, 0.5508], ["O", 0.3191, 0.9145, 0.7421], ["O", 0.7044, 0.6024, 0.4609], ["O", 0.4436, 0.7176, 0.1332], ["Ta", 0.3455, 0.3884, 0.8762], ["La", 0.3087, 0.0217, 0.9112], ["La", 0.4403, 0.9114, 0.2487], ["O", 0.7061, 0.9294, 0.8154], ["O", 0.3391, 0.3117, 0.7204], ["O", 0.1915, 0.5879, 0.3202], ["O", 0.6546, 0.7864, 0.6113], ["O", 0.9577, 0.3467, 0.5363], ["O", 0.8381, 0.868, 0.5249], ["O", 0.4133, 0.5311, 0.3239], ["La", 0.8306, 0.9333, 0.0898], ["La", 0.0422, 0.4537, 0.3788], ["O", 0.0344, 0.8674, 0.2277], ["La", 0.4482, 0.8506, 0.5877], ["O", 0.1253, 0.0732, 0.8074], ["Ta", 0.7107, 0.1278, 0.3111], ["O", 0.5656, 0.0647, 0.3424], ["O", 0.7006, 0.2879, 0.2911], ["O", 0.8385, 0.0154, 0.277], ["O", 0.1822, 0.514, 0.5415], ["O", 0.0594, 0.7861, 0.4706]]}, "structure_after_r2scan": {"lattice_angstrom": [[11.284, 0.116, -0.156], [0.116, 11.497, -0.049], [-0.156, -0.049, 11.047]], "sites_fractional": [["Ta", 0.3035, 0.222, 0.1441], ["La", 0.1394, 0.909, 0.6414], ["O", 0.6215, 0.3754, 0.5359], ["La", 0.0085, 0.2733, 0.0653], ["O", 0.1395, 0.6706, 0.0577], ["O", 0.4118, 0.2596, 0.4904], ["O", 0.6217, 0.984, 0.655], ["Ta", 0.9668, 0.1816, 0.4593], ["O", 0.5215, 0.4332, 0.7763], ["O", 0.9949, 0.2681, 0.8559], ["O", 0.7673, 0.452, 0.8164], ["O", 0.6163, 0.8557, 0.1045], ["La", 0.1143, 0.3206, 0.6977], ["O", 0.1203, 0.7366, 0.7581], ["O", 0.3191, 0.004, 0.5148], ["O", 0.9278, 0.0888, 0.9828], ["O", 0.2952, 0.71, 0.5902], ["O", 0.0178, 0.02, 0.4556], ["O", 0.929, 0.9558, 0.7255], ["O", 0.621, 0.2863, 0.9477], ["La", 0.7882, 0.3228, 0.6489], ["O", 0.6764, 0.0993, 0.1263], ["Ta", 0.6335, 0.0948, 0.7766], ["O", 0.1577, 0.2141, 0.4999], ["Ta", 0.4757, 0.3698, 0.6155], ["O", 0.6185, 0.6263, 0.9294], ["Ta", 0.5471, 0.183, 0.0541], ["O", 0.9629, 0.4853, 0.0688], ["O", 0.0671, 0.5139, 0.7408], ["O", 0.2156, 0.4137, 0.953], ["La", 0.2926, 0.542, 0.1292], ["Ta", 0.1991, 0.6081, 0.6887], ["Ta", 0.7093, 0.7454, 0.4527], ["Ta", 0.8317, 0.5566, 0.1447], ["O", 0.8726, 0.513, 0.3006], ["O", 0.5753, 0.8171, 0.3903], ["Ta", 0.3004, 0.1496, 0.4516], ["O", 0.9917, 0.2442, 0.3048], ["O", 0.8306, 0.7608, 0.3301], ["Ta", 0.6391, 0.4563, 0.9139], ["Ta", 0.3095, 0.6162, 0.4248], ["Ta", 0.5838, 0.7008, 0.0781], ["O", 0.8434, 0.7341, 0.776], ["O", 0.7871, 0.1587, 0.7803], ["O", 0.2877, 0.1226, 0.2859], ["La", 0.6029, 0.4491, 0.3329], ["O", 0.0119, 0.8588, 0.9724], ["O", 0.257, 0.9029, 0.0836], ["O", 0.1807, 0.1588, 0.05], ["O", 0.84, 0.7011, 0.0647], ["O", 0.6569, 0.6161, 0.2021], ["Ta", 0.1156, 0.8259, 0.0959], ["Ta", 0.7798, 0.8644, 0.7102], ["O", 0.7263, 0.4481, 0.0701], ["O", 0.3107, 0.5505, 0.7977], ["O", 0.4195, 0.0761, 0.1068], ["O", 0.8001, 0.1626, 0.4638], ["O", 0.4674, 0.2866, 0.1686], ["O", 0.2117, 0.3483, 0.2031], ["La", 0.9817, 0.6362, 0.8929], ["O", 0.5676, 0.2196, 0.6922], ["Ta", 0.944, 0.8742, 0.3899], ["Ta", 0.9616, 0.1014, 0.8153], ["O", 0.5287, 0.0759, 0.9074], ["O", 0.3493, 0.7673, 0.3798], ["O", 0.4596, 0.4708, 0.9973], ["O", 0.3753, 0.2432, 0.9645], ["O", 0.9697, 0.1745, 0.6442], ["O", 0.4157, 0.5036, 0.5418], ["O", 0.3325, 0.9151, 0.7452], ["O", 0.6932, 0.5889, 0.456], ["O", 0.4273, 0.7106, 0.1151], ["Ta", 0.3592, 0.3961, 0.8799], ["La", 0.3097, 0.0271, 0.9122], ["La", 0.4378, 0.9065, 0.2429], ["O", 0.7307, 0.9436, 0.856], ["O", 0.3313, 0.3193, 0.7189], ["O", 0.1857, 0.5967, 0.3075], ["O", 0.6564, 0.7668, 0.6229], ["O", 0.9607, 0.3509, 0.5228], ["O", 0.8259, 0.8671, 0.5286], ["O", 0.4099, 0.5373, 0.3117], ["La", 0.818, 0.9265, 0.0714], ["La", 0.0547, 0.4467, 0.3657], ["O", 0.0243, 0.8667, 0.2309], ["La", 0.4556, 0.8493, 0.594], ["O", 0.1278, 0.0687, 0.7965], ["Ta", 0.704, 0.1184, 0.3131], ["O", 0.5592, 0.0615, 0.3482], ["O", 0.6944, 0.2752, 0.2793], ["O", 0.827, 0.0, 0.2841], ["O", 0.1827, 0.5235, 0.531], ["O", 0.0543, 0.7914, 0.4774]]}, "run_times": ["r²SCAN and HSE06 on the channel's crystal in our DFT code (8 atoms): 120 s on 16 vCPUs (Intel Xeon).", "melt, quench and vibrations of the glass with PET-MAD, 6 runs (93 atoms): 1,301 to 1,402 s each on 4 vCPUs (AMD EPYC).", "r²SCAN relaxation of the glass in our DFT code, 6 runs (93 atoms): 274 to 782 s each on 16 vCPUs (AMD EPYC, Intel Xeon).", "levels of the glass in our DFT code, once with HSE06 and twice with dielectric-dependent PBE0, 6 runs (93 atoms): 253 to 1,895 s each on 16 vCPUs (AMD EPYC, Intel Xeon).", "melt and quench of the insulator on the channel with PET-MAD, 10 runs (209 atoms): 513 to 1,065 s each on 16 vCPUs (AMD EPYC, Intel Xeon).", "r²SCAN relaxation of the stack in our DFT code, 10 runs (209 atoms): 185 to 395 s each on 16 vCPUs (AMD EPYC, Intel Xeon)."]}